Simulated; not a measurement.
{"formula": "BaSrSnGe", "space_group": "Amm2", "property": "plasma frequency and Fermi velocity", "method": {"name": "r²SCAN", "program": "The DFT code and BoltzTraP2 26.3.1", "known_error": "In our tests on 28 metals, its plasma frequencies missed the measured ones by 13% in the median and were mostly too high, most of all in the magnets Fe and FeSn, at 1.7 and 2.6 times the measured."}, "notes": ["BoltzTraP2 interpolated the bands from 268 irreducible k-points. The sums over the Fermi surface are at 300 K, without spin–orbit coupling. The plasma frequency is Drude's, unscreened. All electrons are taken to have one mean free path λ, which isn't calculated. Correlations that make electrons heavier are left out."], "values": {"plasma_frequency_eV": 2.27, "rms_fermi_velocity_1e5_m_per_s": 4.95, "resistivity_times_mean_free_path_1e-16_ohm_m2": 49.6, "lowest_plasma_frequency_eV": 1.45, "highest_plasma_frequency_eV": 2.87, "resistivity_times_mean_free_path_along_best_axis_1e-16_ohm_m2": 35.6, "resistivity_times_mean_free_path_along_worst_axis_1e-16_ohm_m2": 87.8}, "structure": {"cell": {"a": 4.424, "b": 5.095, "c": 12.191}, "sites": [["Ba", "2a", 0, 0, 0], ["Sr", "2b", 0.5, 0, 0.2706], ["Sn", "2a", 0, 0, 0.7088], ["Ge", "2b", 0.5, 0, 0.5667]], "relaxed_in": "r²SCAN", "starting_structure": "a calculated one from the Alexandria database"}, "ground_state": {"method": "r²SCAN", "program": "dft", "energy_above_hull_meV_per_atom": 36, "magnetic_order": "none"}, "notes_on_the_results": {"notes": ["The plasma frequency is 2.87 eV along a, 2.27 along b and 1.45 along c, with a root mean square of 2.27. On their own k-mesh, these sums have 0.28 states per eV and atom at the Fermi level.", "The resistivity times λ is 35.6 × 10⁻¹⁶ Ω m² along a, 47.6 along b and 87.8 along c, with a harmonic mean of 49.6."]}, "run_times": {"this_property": ["r²SCAN single point with band energies, 3 runs (4 atoms, 336 k-points): from 18 s (bands at 106 k-points) to 24 s (bands at 320 k-points) on 4 vCPUs (AMD EPYC), summing to 64 s.", "BoltzTraP2, band interpolation and Boltzmann transport, 2 runs (4 atoms, 3 bands): 3 s (268 irreducible k-points) and 4 s (106 irreducible k-points) on 4 vCPUs (AMD EPYC).", "Together these used 4.7 vCPU-minutes."]}}